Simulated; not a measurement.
{"formula": "Ta2NiSe7", "space_group": "C2/m", "property": "Seebeck coefficient against doping and temperature", "of": {"carriers": "holes"}, "method": {"name": "Boltzmann equation at a constant relaxation time, on HSE06's bands with spin–orbit coupling, as our own script fitted them to its levels and r²SCAN's", "program": "The DFT code and BoltzTraP2 26.3.1", "known_error": "In our tests on five undoped semimetals at 300 K, it had the wrong sign in two, and missed the measured coefficients by 8 to 79 μV/K, while it gave another, Fe₂VAl, a false gap of about 1 eV. In later tests with the DFT code on ScAs and WSi₂, whose bands overlap by over 1 eV, it had the right signs, and missed their small coefficients by up to 7 μV/K. Our only test on a doped crystal whose bands overlap by over 0.1 eV in r²SCAN was Cu₃SbSe₄, which is really a semiconductor, and there it missed measured coefficients by up to 370 μV/K. Our checks add no k-points between the lines that a note describes, so a value can occasionally be off by several times what they show, above all where many bands cross near an edge, as in a supercell."}, "notes": ["Each mass is that of one parabolic band with as many holes and the same conductivity or Seebeck coefficient. Those are of the holes alone, and count the undoped crystal's own among them.", "The values without an axis are for grains of all orientations side by side. In so low a symmetry the axes are the conductivity's principal ones, which are found anew at each doping and temperature.", "While one sign of carrier conducts, the coefficient depends on how the relaxation time changes with energy, and not on its length. The second set of values has scattering in proportion to the density of states, which in doped crystals missed measurements by more, nearly always falling short, and sometimes had the wrong sign. Among undoped semimetals it had the measured sign in CoSi, NbP, NbAs, TaAs and ScAs, but on r²SCAN's bands not in Fe₂VAl.", "Doping only moves the Fermi level in the static crystal's bands, which is crude at 10²¹ per cm³. Phonon drag and polarons are left out, and whether the crystal can be so doped or so heated isn't calculated."], "caution": "Some of these results are doubtful; see the notes after them.", "structure": {"cell": {"a": 13.997, "b": 3.495, "c": 18.633, "beta": 108.59}, "sites": [["Ni", "4i", 0.1896, 0, 0.2112], ["Ta", "4i", 0.2723, 0, 0.9106], ["Ta", "4i", 0.3477, 0, 0.6012], ["Se", "4i", 0.0223, 0, 0.4178], ["Se", "4i", 0.0668, 0, 0.2943], ["Se", "4i", 0.1353, 0, 0.9879], ["Se", "4i", 0.2394, 0, 0.7004], ["Se", "4i", 0.3002, 0, 0.4465], ["Se", "4i", 0.3429, 0, 0.1727], ["Se", "4i", 0.4161, 0, 0.8607]], "relaxed_in": "r²SCAN+rVV10", "starting_structure": "a calculated one from the Materials Project"}, "values": {"net_doping_per_cm3": [1e+18, 1e+19, 1e+20, 1e+21], "seebeck_coefficient_microvolt_per_K": {"300 K": [-6, -6, -4, 27], "600 K": [-2, -2, 6, 44], "900 K": [-1, 0, 8, 52]}, "seebeck_coefficient_with_scattering_by_density_of_states_microvolt_per_K": {"300 K": [-19, -18, -12, 20], "600 K": [-34, -33, -25, 23], "900 K": [-47, -46, -39, 13]}, "seebeck_coefficient_by_axis_microvolt_per_K": {"best conducting": {"300 K": [-19, -19, -12, 30], "600 K": [-24, -23, -12, 48], "900 K": [-28, -27, -16, 54]}, "second": {"300 K": [20, 19, 12, 29], "600 K": [50, 50, 45, 43], "900 K": [79, 78, 75, 55]}, "third": {"300 K": [17, 16, 10, 0], "600 K": [46, 46, 40, 13], "900 K": [70, 69, 63, 32]}}, "conductivity_over_relaxation_time_1e18_per_ohm_m_s": {"300 K": [18, 18, 18, 31], "600 K": [20, 20, 20, 31], "900 K": [22, 22, 22, 31]}, "conductivity_over_relaxation_time_by_axis_1e18_per_ohm_m_s": {"best conducting": {"300 K": [36, 36, 34, 61], "600 K": [41, 41, 40, 61], "900 K": [49, 49, 48, 62]}, "second": {"300 K": [12, 12, 13, 24], "600 K": [11, 11, 12, 22], "900 K": [11, 11, 12, 21]}, "third": {"300 K": [6.5, 6.6, 6.8, 8.3], "600 K": [6.0, 6.1, 6.4, 8.4], "900 K": [5.7, 5.8, 6.2, 8.6]}}, "undoped_seebeck_coefficient_microvolt_per_K": {"300 K": -6, "600 K": -3, "900 K": -1}, "undoped_seebeck_coefficient_with_scattering_by_density_of_states_microvolt_per_K": {"300 K": -19, "600 K": -34, "900 K": -47}, "undoped_seebeck_coefficient_by_axis_microvolt_per_K": {"best conducting": {"300 K": -19, "600 K": -24, "900 K": -28}, "second": {"300 K": 20, "600 K": 50, "900 K": 79}, "third": {"300 K": 17, "600 K": 47, "900 K": 70}}, "undoped_conductivity_over_relaxation_time_1e18_per_ohm_m_s": {"300 K": 18, "600 K": 20, "900 K": 22}, "undoped_conductivity_over_relaxation_time_by_axis_1e18_per_ohm_m_s": {"best conducting": {"300 K": 36, "600 K": 41, "900 K": 49}, "second": {"300 K": 12, "600 K": 11, "900 K": 11}, "third": {"300 K": 6.5, "600 K": 6.0, "900 K": 5.7}}, "undoped_carriers_of_each_sign_per_cm3": {"300 K": 2e+20, "600 K": 2.2e+20, "900 K": 2.7e+20}, "fermi_level_below_the_valence_band_top_eV": {"300 K": [0.14, 0.15, 0.17, 0.35], "600 K": [0.14, 0.14, 0.16, 0.35], "900 K": [0.13, 0.13, 0.15, 0.34]}, "conductivity_mass_in_electron_masses": {"300 K": [0.65, 0.65, 0.7, 0.91], "600 K": [0.7, 0.71, 0.74, 0.96], "900 K": [0.79, 0.79, 0.81, 1.0]}, "seebeck_mass_in_electron_masses": {"300 K": [0.62, 0.63, 0.67, 0.94], "600 K": [0.76, 0.77, 0.8, 0.9], "900 K": [0.83, 0.83, 0.84, 0.88]}, "highest_power_factor_over_relaxation_time_1e10_W_per_m_K2_s": {"300 K": 2.9, "600 K": 5.9, "900 K": 8.2}, "doping_at_that_power_factor_per_cm3": {"300 K": 8e+20, "600 K": 1e+21, "900 K": 1e+21}, "seebeck_coefficient_at_that_power_factor_microvolt_per_K": {"300 K": 33, "600 K": 44, "900 K": 52}, "overlap_of_these_bands_eV": 0.28}, "ground_state": {"method": "r²SCAN+rVV10", "program": "dft", "energy_above_hull_meV_per_atom": 10, "magnetic_order": "none"}, "notes_on_the_results": {"notes": ["The bands are r²SCAN's, corrected by a fit to HSE06's own levels at 48 k-points. Near the edges the fit misses a point that is left out of it by about 15 meV, on average.", "The bands have an overlap of 0.28 eV, against an overlap of 0.28 eV in r²SCAN with spin–orbit coupling. A narrow gap or an overlap can change much with the method, and these results with it. HSE06 was made self-consistent on a thin k-mesh, which can widen a narrow gap by about 0.05 eV.", "The sums count the calculated bands' states within 1.2 eV of the band edges, with BoltzTraP2's limit on the Fermi function's argument (fd._FD_XMAX) set to 60. For the second set, our script finds the mean squared velocity at each energy in bins of 0.005 meV, on up to eight randomly shifted k-meshes.", "BoltzTraP2 interpolated the bands from 3,379 k-points that symmetry leaves distinct, and misses further points near the edges by about 1 meV. The crystal's lattice planes lie up to 17.7 Å apart, so each k-point near a band edge was put on a line of 16 across the zone, at right angles to those planes. As a check, the sums were repeated with lines of half as many, and with a Fourier series that is smoother from one line to the next, and on a coarser mesh of the interpolated bands, each time with other random shifts. That changes the given tables of Seebeck coefficients and conductivities by 2% or less, with a coefficient's size taken as at least 86 μV/K and at most 500.", "If the real crystal has a gap, even HSE06 may leave it too narrow or closed, since the structure was relaxed without one, which can move the bonds that set it.", "The undoped crystal's own electrons and holes change the coefficient by 10 μV/K or more up to 10²⁰ per cm³ at 300 K, up to 10²¹ at 600 K and up to 10²¹ at 900 K, and the second set's often at heavier doping and lower temperature too. Those values, of which some even have their sign reversed, hang on the overlap, and on giving electrons and holes the same relaxation time.", "The undoped values hang on the overlap, and the coefficient above all on the assumption that electrons and holes have the same relaxation time.", "The highest power factor is sought among the dopings of 10¹⁷ to 10²¹ per cm³ that give the coefficient the carriers' own sign, and leave the Fermi level within 0.5 eV of the overlap. At 900 K it is still rising at one of those limits. At 300, 600 and 900 K its coefficient is under 100 μV/K in size, so the carriers' own conduction of heat would leave a poor thermoelectric."]}, "run_times": {"this_property": ["r²SCAN single point (20 atoms, 40 k-points): 40 s on 4 vCPUs (Intel Xeon).", "r²SCAN single point (20 atoms, 216 k-points): 32 s on 16 vCPUs (Intel Xeon).", "r²SCAN single point with band energies, 2 runs (20 atoms, 144 k-points): 37 s (bands at 24 k-points) and 71 s (bands at 177 k-points) on 16 vCPUs (Intel Xeon).", "r²SCAN+SOC single point with band energies, 21 runs (20 atoms, 144 k-points): from 99 s (bands at 4 k-points) to 4.5 min (bands at 47 k-points) on 16 vCPUs, summing to 57 min.", "Gaussian-process model of a hybrid's correction to the bands, 4 runs: 2 to 5 s each on 4 vCPUs (AMD EPYC), summing to 15 s.", "HSE06+SOC single point with band energies, 7 runs (20 atoms, 12 k-points, bands at 6 k-points, light settings): 3.0 to 5.3 min each on 32 vCPUs (Intel Xeon), summing to 30 min.", "r²SCAN+SOC single point with band energies, 55 runs (20 atoms, 144 k-points): from 1.8 min to 20 min (both of those: bands at 50 k-points) on 16 vCPUs (Intel Xeon), summing to 5.3 h.", "BoltzTraP2, band interpolation and Boltzmann transport, 3 runs (20 atoms, 14 bands, 3,379 irreducible k-points): 2.8 to 3.9 min each on 16 vCPUs, summing to 10 min.", "BoltzTraP2, band interpolation and Boltzmann transport (20 atoms, 14 bands, 1,703 irreducible k-points): 93 s on 4 vCPUs (AMD EPYC).", "Together these used 120 vCPU-hours."]}}